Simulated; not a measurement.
{"formula": "SiTe2", "space_group": "I-42d", "property": "second-order optical susceptibility", "method": {"name": "r²SCAN perturbation theory to third order, for the electrons at low frequency with the ions held, on the structure from r²SCAN+rVV10", "program": "The DFT code, with our own scripts for the figures over directions", "known_error": "In our tests on CdTe, ZnGeP₂, GaAs and ZnO, whose gaps in r²SCAN are under 1.5 eV, the largest entries were 1.2, 1.2, 1.35 and 3.2 times those measured with infrared light (ZnO's by Zu et al., arXiv:2304.14532), and a smaller entry was far rougher."}, "notes": ["The response has local fields but no excitons, and keeps r²SCAN's own gap, which is about 1.2 eV on its k-mesh, though a mesh can miss the band edges.", "d is half of χ⁽²⁾, in Voigt's notation with x, y and z along a, b and c. Symmetry, and Kleinman's at low frequency, gives the entries that aren't listed, and all change sign in the inverted crystal.", "A powder's d is Kurtz and Perry's root mean square over orientations, which ignores phase matching. The largest d is a size, without its sign.", "The values leave out spin–orbit coupling.", "The remaining notes are on the crystal's structure and ground state.", "Without spin–orbit coupling, a narrow gap in r²SCAN+rVV10 of a compound of Sb, Te, Hg or Tl can be too wide as well as too narrow.", "With spin–orbit coupling a gap in r²SCAN+rVV10 is usually too narrow, so it needn't be nearer the real one than the gap without."], "structure": {"cell": {"a": 6.337, "c": 9.912}, "sites": [["Si", "4a", 0, 0, 0], ["Te", "8d", 0.2403, 0.25, 0.125]], "relaxed_in": "r²SCAN+rVV10", "starting_structure": "a calculated one from the Open Quantum Materials Database"}, "values": {"powder_d_pm_per_V": 59.4, "largest_d_with_pump_and_harmonic_polarised_alike_pm_per_V": 81.2, "light_polarised_for_that_d": "at θ = 55° from z and φ = 45° from x", "d_pm_per_V": {"d14": 70.3}, "refractive_indices_for_light_polarised": {"across c": 2.861, "along c": 2.837}, "miller_ratio_pm_per_V": 0.163}, "ground_state": {"method": "r²SCAN+rVV10", "program": "dft", "energy_above_hull_meV_per_atom": 3, "magnetic_order": "none"}, "notes_on_the_results": {"notes": ["Miller's ratio is the powder's d over the cube of the mean linear susceptibility. The run bounds its own numerical error at 0.17 pm/V in an entry of d."]}, "run_times": {"this_property": ["r²SCAN DFPT Raman tensors and χ⁽²⁾ with their ground state (6 atoms, 4×4×4 k-mesh, 6×6×6 k-mesh for the density and further k-points of its own for the field's response): 48 s on 16 vCPUs (AMD EPYC)."]}}